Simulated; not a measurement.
{"material": "amorphous La₂Si₂O₇", "defect": "Ni in place of Si", "method": "These results are calculated by density functional theory, in the hybrid HSE06 unless a key names another functional. The film is modelled by 6 periodic cells, with no surface, which were chosen from 8 for a low energy, a wide gap and few dangling bonds. First the learned potential PET-MAD-S 1.6 quenched them from the melt at about 70 K/ps, with springs to keep hot anions from pairing. r²SCAN then aged each by keeping whichever of over 100 local disturbances lowered it, and r²SCAN+rVV10 relaxed it to zero stress. Plain r²SCAN then relaxed its atoms once more. Each site is a random Si atom of a cell. The film only relaxes about the defect, and isn't melted or annealed with it, so an impurity that was there during growth may be bonded otherwise. Our plane-wave PAW DFT code relaxed each charge at fixed volume and spin, first in r²SCAN (500 eV) from distorted starts and from the neighbouring charges' structures, and then in HSE06 (450 eV) from the best of those, and at some sites also from the bond that two holes make in the cell with nothing added, at Γ. Spin–orbit coupling and zero-point motion are left out. Charged cells have Kumagai and Oba's correction, and vertical levels that of Gake et al., both in our own code, with the film's dielectric constants from perturbation theory in r²SCAN, at Γ in one to three of its cells. A carrier that is trapped away from the defect gets a point charge of its own, even in a neutral cell. Where such a neutral has one pair and no spin, the defect's point charge is shifted by the dipole of the ions' moves. With a distant carrier the correction is rough, and can be off by more than the error stated below.", "known_error": "In our tests, mostly on vacancies, H and main-group guests in oxides and nitrides, a site's thermodynamic level in HSE06 moved by 0.05 eV in VASP at the same structures (root mean square), by 0.2 in a cell four times as large, and by 0.2 with 60% more starts, which moved a mean of six sites by 0.1. Most hardly moved, and a few by 1 eV or more. Those starts moved HSE06's vertical levels by 0.4 eV, and formation energies in both HSE06 and r²SCAN by 0.2, apart from two sites in Si₃N₄. Where we compared them, HSE06's gaps of such cells lay from about 1.5 eV under measured ones (SiO₂ and AlN) to about 1 over (Nb₂O₅), so whether a level near an edge is in a real film's gap isn't settled.", "check_against_measurements": "In HSE06, eleven vertical levels in amorphous oxides were 0.9 eV from measured absorption, photoemission and detrapping energies (root mean square), which misses our bar of 0.6, though an absorption also has the attraction that these leave out. The error in a change was 1.2 eV, against 2.1 for predicting none. HSE06's thermodynamic levels in two silicate glasses failed against redox potentials in melts: under 80% of pairs were in order, and changes were worse than predicting none. A melt compensates each charge and these cells don't, and the errors follow the defect's charge, by about 1 eV for each unit.", "definitions": "A level is the Fermi level at which two relaxed charges are equal in energy, whatever barrier lies between them. A vertical level keeps the atoms of its first charge, and has no attraction between electron and hole. Each method's edges are its own highest filled and lowest empty levels of the same cell with nothing added. They can be tail states, and they and the film's own traps can lie on the miscoordinated atoms that a fast quench leaves. U is the level at which a charge gains an electron less that at which it loses one. It is given only at sites where every carrier is on or beside the defect, and the spin on the Ni changes in both steps with no bond between anions made or broken, so its mean needn't be the difference of the mean levels. A carrier counts as spread if under about half of it lies in a sphere of 15 atoms' volume. So small a cell can't hold a shallow, hydrogen-like state. A state with no unpaired electron is spin-restricted. Each method has its own state of each charge, which is the lowest that it found before any correction, except that one with a spread carrier has to be 0.7 eV lower to count, and one with a carrier trapped elsewhere 0.5 eV. Charges that weren't tried can be lower, as the film itself can trap further carriers. A bond is any contact within 0.45 Å of the covalent radii's sum that no third atom bridges at over 80°. But two cations, or two anions, that have two N or O neighbours in common count as bonded only if they share a filled orbital near the gap. Formation energies have the Fermi level at the method's own valence edge, and exchange atoms with fcc Ni and Si. They leave out what the glass itself gained, where undoing the defect shows a gain. If the Ni held all the change, its formal valence would be the charge plus 4.", "charges_tried": ["+1", "0", "−1", "−2", "−3"], "sites": 6, "levels": [{"charges": "+1/0", "above_valence_edge_in_hse06_ev": null, "below_conduction_edge_in_hse06_ev": null, "above_valence_edge_by_site_in_hse06_ev": [null, 1.53, 1.51, 2.37, 1.41, 1.57], "above_valence_edge_in_r2scan_ev": null, "notes_on_hse06": ["At 3 of the 6 sites a carrier lies mainly on the film's atoms beyond the defect's first neighbours at charge +1, in a trap that the film has anyway or that the defect made.", "At 2 of the 6 sites a carrier lies mainly on the film's atoms beyond the defect's first neighbours at charge +1 and 0, in a trap that the film has anyway or that the defect made.", "At 1 of the 6 sites there is no value, as at charge +1 and 0 two holes may do better in the bond that they make in the cell with nothing added, which the search didn't settle."]}, {"charges": "0/−1", "above_valence_edge_in_hse06_ev": null, "below_conduction_edge_in_hse06_ev": null, "above_valence_edge_by_site_in_hse06_ev": [null, 1.2, 1.25, 0.89, 1.88, 1.56], "above_valence_edge_where_all_carriers_are_on_or_beside_the_defect_in_hse06_ev": null, "above_valence_edge_in_r2scan_ev": null, "notes_on_hse06": ["At 2 of the 6 sites the spin changes on the atoms beside the Ni, and hardly on the Ni itself.", "At 2 of the 6 sites a carrier lies mainly on the film's atoms beyond the defect's first neighbours at charge 0, in a trap that the film has anyway or that the defect made.", "At 1 of the 6 sites there is no value, as at charge 0 two holes may do better in the bond that they make in the cell with nothing added, which the search didn't settle."]}, {"charges": "−1/−2", "above_valence_edge_in_hse06_ev": {"mean": 2.27, "standard_deviation": 0.39, "sites": 6}, "below_conduction_edge_in_hse06_ev": {"mean": 3.56, "standard_deviation": 0.3, "sites": 6}, "above_valence_edge_by_site_in_hse06_ev": [2.34, 2.7, 2.7, 2.23, 1.72, 1.96], "above_valence_edge_in_r2scan_ev": {"mean": 1.92, "standard_deviation": 0.31, "sites": 6}}, {"charges": "−2/−3", "above_valence_edge_in_hse06_ev": {"mean": 4.49, "standard_deviation": 0.4, "sites": 6}, "below_conduction_edge_in_hse06_ev": {"mean": 1.35, "standard_deviation": 0.31, "sites": 6}, "above_valence_edge_by_site_in_hse06_ev": [4.68, 4.58, 4.67, 4.88, 3.76, 4.34], "above_valence_edge_in_r2scan_ev": {"mean": 3.55, "standard_deviation": 0.33, "sites": 6}}, {"charges": "+1/−1", "above_valence_edge_in_hse06_ev": null, "below_conduction_edge_in_hse06_ev": null, "above_valence_edge_by_site_in_hse06_ev": [null, 1.36, 1.38, 1.63, 1.64, 1.56], "above_valence_edge_in_r2scan_ev": null, "notes_on_hse06": ["At 5 of the 6 sites a carrier lies mainly on the film's atoms beyond the defect's first neighbours at charge +1, in a trap that the film has anyway or that the defect made.", "At 1 of the 6 sites there is no value, as at charge +1 two holes may do better in the bond that they make in the cell with nothing added, which the search didn't settle."]}, {"charges": "0/−2", "above_valence_edge_in_hse06_ev": null, "below_conduction_edge_in_hse06_ev": null, "above_valence_edge_by_site_in_hse06_ev": [null, 1.95, 1.97, 1.56, 1.8, 1.76], "above_valence_edge_where_all_carriers_are_on_or_beside_the_defect_in_hse06_ev": null, "above_valence_edge_in_r2scan_ev": null, "notes_on_hse06": ["At 2 of the 6 sites a carrier lies mainly on the film's atoms beyond the defect's first neighbours at charge 0, in a trap that the film has anyway or that the defect made.", "At 1 of the 6 sites there is no value, as at charge 0 two holes may do better in the bond that they make in the cell with nothing added, which the search didn't settle."]}], "vertical_levels": [{"from_charge": "0", "to_charge": "−1", "above_valence_edge_in_hse06_ev": null, "below_conduction_edge_in_hse06_ev": null, "above_valence_edge_by_site_in_hse06_ev": [null, 2.53, 2.4, 2.4, null, null], "notes_on_hse06": ["At 3 of the 6 sites there is no value, as a carrier lay away from the defect, the orbital nearest the gap wasn't the defect's, the changed state wasn't found on it, a calculation failed, or a relaxed state is in doubt. Any mean leaves such sites out."]}, {"from_charge": "−1", "to_charge": "0", "above_valence_edge_in_hse06_ev": {"mean": -0.01, "standard_deviation": 0.23, "sites": 4}, "below_conduction_edge_in_hse06_ev": {"mean": 5.89, "standard_deviation": 0.15, "sites": 4}, "above_valence_edge_by_site_in_hse06_ev": [0.06, 0.06, 0.18, null, -0.34, null], "notes_on_hse06": ["At 2 of the 6 sites there is no value, as a carrier lay away from the defect, the orbital nearest the gap wasn't the defect's, the changed state wasn't found on it, a calculation failed, or a relaxed state is in doubt. Any mean leaves such sites out.", "At 1 of the 6 sites it lies within the valence band."]}, {"from_charge": "−1", "to_charge": "−2", "above_valence_edge_in_hse06_ev": {"mean": 3.85, "standard_deviation": 0.36, "sites": 6}, "below_conduction_edge_in_hse06_ev": {"mean": 1.98, "standard_deviation": 0.29, "sites": 6}, "above_valence_edge_by_site_in_hse06_ev": [3.84, 4.13, 4.16, 4.02, 3.2, 3.76]}, {"from_charge": "−2", "to_charge": "−1", "above_valence_edge_in_hse06_ev": {"mean": 0.77, "standard_deviation": 0.41, "sites": 6}, "below_conduction_edge_in_hse06_ev": {"mean": 5.06, "standard_deviation": 0.31, "sites": 6}, "above_valence_edge_by_site_in_hse06_ev": [0.88, 1.19, 1.3, 0.52, 0.37, 0.37]}, {"from_charge": "−2", "to_charge": "−3", "above_valence_edge_in_hse06_ev": {"mean": 6.11, "standard_deviation": 0.3, "sites": 5}, "below_conduction_edge_in_hse06_ev": {"mean": -0.29, "standard_deviation": 0.23, "sites": 5}, "above_valence_edge_by_site_in_hse06_ev": [6.3, null, 6.25, 6.4, 5.7, 5.91], "notes_on_hse06": ["At 5 of the 6 sites it lies within the conduction band.", "At 1 of the 6 sites there is no value, as a carrier lay away from the defect, the orbital nearest the gap wasn't the defect's, the changed state wasn't found on it, or a calculation failed. Any mean leaves such sites out."]}, {"from_charge": "−3", "to_charge": "−2", "above_valence_edge_in_hse06_ev": {"mean": 2.84, "standard_deviation": 0.24, "sites": 6}, "below_conduction_edge_in_hse06_ev": {"mean": 2.99, "standard_deviation": 0.22, "sites": 6}, "above_valence_edge_by_site_in_hse06_ev": [2.81, 3.17, 3.0, 2.92, 2.48, 2.69]}], "u_by_charge_in_hse06_ev": {"−1": null, "−2": {"mean": 2.21, "standard_deviation": 0.3, "sites": 6}}, "states_in_hse06": [{"charge": "+1", "sites_by_where_its_carriers_lie": null, "sites_where_it_is_the_lowest_of_the_charges_tried_somewhere_in_the_gap": 5, "sites_where_the_lowest_charge_is_unknown_as_one_has_no_energy": 1, "sites_by_unpaired_electrons": null, "sites_by_element_with_most_spin": null, "sites_with_a_new_bond_between_anions": null, "spin_on_the_added_Ni_where_the_state_has_unpaired_electrons": null, "bonds_of_the_added_Ni": null, "formation_energy_in_r2scan_ev": null}, {"charge": "0", "sites_by_where_its_carriers_lie": null, "sites_where_it_is_the_lowest_of_the_charges_tried_somewhere_in_the_gap": 1, "sites_where_the_lowest_charge_is_unknown_as_one_has_no_energy": 1, "sites_by_unpaired_electrons": null, "sites_by_element_with_most_spin": null, "sites_with_a_new_bond_between_anions": null, "spin_on_the_added_Ni_where_the_state_has_unpaired_electrons": null, "bonds_of_the_added_Ni": null, "formation_energy_in_r2scan_ev": null}, {"charge": "−1", "sites_by_where_its_carriers_lie": {"on or beside the defect": 6}, "sites_where_it_is_the_lowest_of_the_charges_tried_somewhere_in_the_gap": 4, "sites_where_the_lowest_charge_is_unknown_as_one_has_no_energy": 1, "sites_by_unpaired_electrons": {"3": 5, "1": 1}, "sites_by_element_with_most_spin": {"Ni": 6}, "spin_on_the_added_Ni_where_the_state_has_unpaired_electrons": {"mean": 1.86, "standard_deviation": 0.45, "sites": 6}, "bonds_of_the_added_Ni": {"O": {"mean_number": 4.2, "mean_length_angstrom": 1.84}}, "formation_energy_in_r2scan_ev": {"mean": 8.66, "standard_deviation": 0.41, "sites": 6}}, {"charge": "−2", "sites_by_where_its_carriers_lie": {"on or beside the defect": 6}, "sites_where_it_is_the_lowest_of_the_charges_tried_somewhere_in_the_gap": 5, "sites_where_the_lowest_charge_is_unknown_as_one_has_no_energy": 1, "sites_by_unpaired_electrons": {"2": 6}, "sites_by_element_with_most_spin": {"Ni": 6}, "spin_on_the_added_Ni_where_the_state_has_unpaired_electrons": {"mean": 1.73, "standard_deviation": 0.03, "sites": 6}, "bonds_of_the_added_Ni": {"O": {"mean_number": 4.0, "mean_length_angstrom": 1.95}}, "formation_energy_in_r2scan_ev": {"mean": 10.57, "standard_deviation": 0.69, "sites": 6}}, {"charge": "−3", "sites_by_where_its_carriers_lie": {"on or beside the defect": 6}, "sites_where_it_is_the_lowest_of_the_charges_tried_somewhere_in_the_gap": 5, "sites_where_the_lowest_charge_is_unknown_as_one_has_no_energy": 1, "sites_by_unpaired_electrons": {"1": 6}, "sites_by_element_with_most_spin": {"Ni": 6}, "spin_on_the_added_Ni_where_the_state_has_unpaired_electrons": {"mean": 0.99, "standard_deviation": 0.07, "sites": 6}, "bonds_of_the_added_Ni": {"O": {"mean_number": 3.3, "mean_length_angstrom": 1.96}}, "formation_energy_in_r2scan_ev": {"mean": 14.13, "standard_deviation": 0.92, "sites": 6}}], "film": {"cells": 6, "atoms_in_a_cell": {"La": 20, "O": 70, "Si": 20}, "atoms_of_all_its_cells_by_number_of_bonds_in_r2scan": {"La": {"6": 12, "7": 42, "8": 59, "9": 7}, "O": {"2": 26, "3": 247, "4": 147}, "Si": {"4": 120}}, "density_in_r2scan_rvv10_g_per_cm3": 4.7, "static_dielectric_constant_in_r2scan": 13.55, "electronic_dielectric_constant_in_r2scan": 3.26, "gap_in_hse06_ev": 5.83, "gap_in_r2scan_ev": 4.61, "cells_found_to_trap_one_hole_stably_with_nothing_added_in_hse06": "6 of 6", "level_of_that_hole_above_valence_edge_in_hse06_ev": {"mean": 1.02, "standard_deviation": 0.19, "sites": 6}, "cells_found_to_trap_one_electron_stably_with_nothing_added_in_hse06": "6 of 6", "level_of_that_electron_above_valence_edge_in_hse06_ev": {"mean": 5.15, "standard_deviation": 0.28, "sites": 6}}, "run_times": ["a batch of r²SCAN relaxations in our DFT code, 212 runs (110 atoms): 13 to 1,355 s each on 16 vCPUs (AMD EPYC, Intel Xeon).", "a batch of HSE06 relaxations in our DFT code, 59 runs (110 atoms): 43 to 4,296 s each on 16 vCPUs (AMD EPYC, Intel Xeon).", "a batch of HSE06 single points in our DFT code, 6 runs (110 atoms): 514 to 943 s each on 16 vCPUs (AMD EPYC).", "a further HSE06 relaxation in our DFT code, 7 runs (110 atoms): 100 to 1,070 s each on 16 vCPUs (Intel Xeon).", "a further HSE06 relaxation in our DFT code, 12 runs (110 atoms): 619 to 3,881 s each on 8 vCPUs (Intel Xeon).", "a further r²SCAN relaxation in our DFT code, 4 runs (110 atoms): 52 to 125 s each on 16 vCPUs (Intel Xeon).", "a further r²SCAN relaxation in our DFT code, 8 runs (110 atoms): 74 to 184 s each on 8 vCPUs (Intel Xeon)."]}